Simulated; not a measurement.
{"formula": "Ca7MgZn2", "space_group": "I4/mmm", "property": "electric field gradients and quadrupole couplings", "method": {"name": "r²SCAN", "program": "dft", "known_error": "In our tests on 74 crystals, none a known magnet or with a U, 83 quadrupole couplings lay typically 10% from the measured ones, but small ones can be far off, and in four salts with nearly degenerate d orbitals Fe's Mössbauer splittings were mostly 1.6 to 3 times too large."}, "notes": ["The gradients are for atoms at rest. Vzz is the tensor's principal value of largest size. A coupling is the size of eQVzz/h, for the isotope's tabulated quadrupole moment Q (Stone, IAEA, INDC(NDS)-0833, 2021). A site's number counts its element's sites in the structure's order.", "The gradients are those of the magnetic state, whose order, uneven filling of the orbitals or slight distortion can give a site a gradient or an asymmetry that the structure's symmetry forbids. Where it makes a site's atoms differ, the largest is given. An NQR line leaves out the hyperfine field of that order, which would split it.", "The remaining notes are on the crystal's structure and ground state.", "r²SCAN can give a metal moments that are too large, or that the real one lacks, and can choose the wrong order."], "caution": "Some of these results are doubtful; see the notes after them.", "values": {"sites": {"Ca1": {"Vzz_1e21_V_per_m2": 0.02}, "Ca2": {"Vzz_1e21_V_per_m2": -0.5, "asymmetry": 0.0, "isotope": "43Ca", "quadrupole_coupling_size_MHz": 0.494, "highest_NQR_line_MHz": 0.106}, "Ca3": {"Vzz_1e21_V_per_m2": 1.95, "asymmetry": 1.0, "isotope": "43Ca", "quadrupole_coupling_size_MHz": 1.93, "highest_NQR_line_MHz": 0.369}, "Mg": {"Vzz_1e21_V_per_m2": -0.77, "asymmetry": 0.0, "isotope": "25Mg", "quadrupole_coupling_size_MHz": 3.7, "highest_NQR_line_MHz": 1.11}, "Zn": {"Vzz_1e21_V_per_m2": -0.04}}}, "structure": {"cell": {"a": 5.202, "c": 25.25}, "sites": [["Ca", "2a", 0, 0, 0], ["Ca", "4d", 0, 0.5, 0.25], ["Ca", "8g", 0, 0.5, 0.1079], ["Mg", "2b", 0, 0, 0.5], ["Zn", "4e", 0, 0, 0.1743]], "relaxed_in": "r²SCAN", "starting_structure": "a calculated one from the Alexandria database"}, "ground_state": {"method": "r²SCAN", "program": "dft", "energy_above_hull_meV_per_atom": 84, "magnetic_order": "ferromagnetic", "kind_of_order_is_decided_in_this_method": false}, "notes_on_the_results": {"notes": ["At Zn, a coarser mesh of k-points changes the gradient by 78%.", "At Ca1, Ca2, Ca3 and Mg, a coarser mesh of k-points may change the gradient by up to a quarter, or by 0.04 × 10²¹ V/m² where it is small.", "At Ca1 the asymmetry comes out as 0.00, and 43Ca's coupling and highest NQR line as 0.023 and 0.005 MHz. Only Vzz is given as a value, and it shows only that the gradient is near zero, since in a metal so small a one may be mostly the k-mesh's noise.", "At Zn the asymmetry comes out as 0.00, with Vzz along c, and 67Zn's coupling and highest NQR line as 0.115 and 0.035 MHz. Only Vzz is given as a value, and it shows only that the gradient is near zero, since in a metal so small a one may be mostly the k-mesh's noise.", "Where the asymmetry is near 1, Vzz's sign and axis say little.", "The remaining notes are on the crystal's structure and ground state.", "The magnetic order is undecided, since the lowest states are too close to rank with confidence."]}, "run_times": {"this_property": ["r²SCAN single point with electric field gradients, 2 runs (10 atoms, spin-polarised): 44 s (576 k-points) and 1.9 min (1,152 k-points) on 16 vCPUs (Intel Xeon)."]}}